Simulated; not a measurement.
{"material": "amorphous Al₆₉Ge₁₄Si₉B₈ oxide", "nominal_atomic_percent": {"Al": 26.39, "B": 3.06, "Ge": 5.35, "O": 61.76, "Si": 3.44}, "how_its_cells_were_made": "The learned potential PET-MAD-S 1.6 cooled 6 melts of about 102 atoms (starting temperature 3300 to 3700 K) at 90 to 100 K/ps, with its pressure corrected to DFT's, to 45% of their starting temperature, and then to 300 K in a few ps. VASP, in r²SCAN+rVV10 without spin, then relaxed each glass's atoms and volume at 0 K. Springs kept the hot anions from pairing. So fast a quench leaves more disorder than a real glass has, and the composition may really crystallise or unmix.", "cell": "Number 4 of 6. One cell's values scatter about the glass's.", "atoms_in_the_cell": {"Al": 27, "B": 3, "Ge": 6, "O": 63, "Si": 3}, "structure": {"method": "A learned potential's quench, last relaxed in r²SCAN+rVV10 by our DFT code.", "cubic_cell_side_angstrom": 10.402, "positions_angstrom": {"Al": [[7.85, 7.44, 8.72], [0.09, 5.61, 1.22], [5.6, 1.76, 0.88], [3.16, 2.5, 0.06], [1.9, 0.35, 8.05], [0.09, 0.2, 3.14], [4.85, 4.4, 2.37], [7.04, 3.16, 3.32], [8.33, 9.29, 4.47], [0.85, 3.28, 8.94], [6.0, 7.38, 3.15], [0.38, 6.06, 8.34], [6.64, 7.45, 6.0], [4.51, 5.11, 4.94], [1.85, 5.26, 3.95], [2.28, 6.96, 6.58], [7.05, 0.04, 2.4], [8.65, 1.61, 4.85], [9.7, 6.77, 5.58], [0.14, 3.1, 3.26], [3.52, 9.71, 2.01], [0.59, 1.31, 6.26], [6.37, 9.26, 0.02], [9.42, 8.76, 0.9], [7.12, 10.29, 7.28], [6.01, 5.14, 8.05], [8.8, 4.71, 9.62]], "B": [[3.51, 1.13, 5.63], [4.61, 0.37, 8.96], [7.57, 5.41, 1.8]], "Ge": [[5.78, 2.69, 6.16], [7.77, 2.3, 8.92], [3.44, 6.9, 1.49], [0.95, 7.95, 3.17], [9.69, 9.79, 8.52], [4.36, 9.05, 5.08]], "O": [[0.58, 6.63, 4.36], [9.38, 3.06, 9.28], [8.13, 0.11, 5.78], [8.16, 8.87, 7.75], [3.54, 10.3, 8.31], [6.38, 1.71, 2.5], [7.22, 4.12, 8.84], [5.54, 6.7, 4.81], [2.76, 5.69, 0.44], [7.86, 9.6, 1.0], [6.98, 2.32, 4.98], [9.64, 8.39, 9.61], [9.49, 2.53, 6.32], [2.29, 0.72, 6.04], [4.95, 6.25, 2.06], [0.63, 1.72, 2.26], [2.26, 6.34, 8.34], [4.71, 5.54, 9.06], [1.89, 9.48, 3.04], [6.71, 6.63, 7.51], [0.87, 0.1, 9.56], [0.84, 3.84, 4.85], [7.46, 6.52, 2.54], [3.09, 8.37, 6.02], [5.85, 9.05, 6.15], [6.89, 8.95, 3.44], [2.73, 0.68, 1.1], [3.47, 8.44, 0.78], [3.41, 4.56, 3.47], [7.1, 1.89, 0.03], [5.85, 10.09, 8.89], [6.79, 7.64, 10.05], [9.09, 5.16, 5.78], [10.0, 8.96, 3.82], [4.42, 8.59, 3.33], [4.08, 2.29, 6.09], [5.4, 10.23, 1.27], [8.48, 0.69, 8.46], [4.26, 0.38, 4.77], [4.51, 1.52, 9.73], [5.46, 4.4, 6.52], [0.09, 1.21, 4.6], [5.67, 4.12, 3.97], [4.38, 3.12, 1.2], [10.39, 7.38, 1.65], [1.37, 2.38, 0.04], [0.51, 4.44, 7.49], [2.74, 3.79, 9.15], [0.37, 5.08, 9.93], [0.48, 7.12, 6.88], [0.71, 4.62, 2.49], [2.89, 5.67, 5.57], [9.01, 6.13, 8.61], [8.54, 0.44, 3.35], [0.4, 10.05, 7.16], [6.75, 4.3, 1.83], [8.81, 3.07, 3.57], [6.55, 1.78, 7.5], [1.23, 1.99, 7.79], [8.71, 5.25, 0.94], [0.05, 10.09, 1.37], [2.31, 6.79, 2.83], [8.25, 7.7, 5.33]], "Si": [[10.15, 4.01, 6.1], [1.09, 0.88, 0.75], [3.17, 5.35, 9.3]]}}, "density": {"method": "The volume that VASP's r²SCAN+rVV10 gave after the learned potential's quench.", "known_error": "It was 4% from the measured density (root mean square) in 45 oxide glasses and dense films.", "g_per_cm3": 3.38}, "thermal_conductivity": {"method": "Calculated by the harmonic theory of Allen and Feldman, in r²SCAN+rVV10 without spin, by our plane-wave PAW DFT code. That relaxed the cell's atoms again at its volume, to 0.003 eV/Å, and found its force constants by perturbation theory, at 500 eV and Γ. They were interpolated to 4×4×4 wavevectors, with the long-ranged forces of the Born charges. A mode's diffusivity sums its couplings to the others by the heat flux, and we gave that sum's delta function a Gaussian's standard deviation of 1.5 meV, which is four spacings of the lower half of the modes. The modes have Bose–Einstein statistics, and the structure is frozen at every temperature. Anharmonicity, the long free paths of sound waves, any electrons' heat and a film's interfaces are left out.", "known_error": "It usually reads low, and it failed its check on films. For about 55 bulk oxide glasses at room temperature, it gave a median 0.8 of the measured value, and 0.65 to 1.1 for eight in ten. About a quarter of those were measured as diffusivities, which we multiplied by our own heat capacities. For 19 oxide and nitride films the median was 0.8 too, but that range was 0.5 to 1.6, and it predicted the changes between one laboratory's films no better than assuming none. In–Zn and In–Ga–Zn oxides read 0.45 to 0.75, and no oxide of Hf or Zr could be checked. Other temperatures are nearly unchecked, and the cold values can be much lower still, as Si₃N₄'s was at 100 K.", "cautions": ["Some of these results are doubtful; see the notes after them."], "at_300_k_w_per_m_k": 1.16, "along_x_y_and_z_at_300_k_w_per_m_k": [1.22, 1.13, 1.14], "by_temperature_w_per_m_k": {"100 K": 0.467, "150 K": 0.717, "200 K": 0.912, "250 K": 1.06, "300 K": 1.16, "400 K": 1.3, "500 K": 1.38, "600 K": 1.43}, "notes_on_the_results": {"cautions": ["In this cell, halving or doubling the Gaussian changes the value at 100 K by 12%."]}}, "dielectric_response": {"method": "Perturbation theory in r²SCAN+rVV10 by our DFT code, on a shifted 2×2×2 mesh, with the ions' part from the harmonic modes at Γ. One soft mode can dominate that part in a cell.", "known_error": "These weren't themselves checked against measurements. In 356 oxide cells both constants were a median 2% above those of a method in VASP, whose static constant erred by about 25% against measured oxides. That one was 1.6 to 1.8 times too high for five of nine films with much La or Zr, and only 0.4 to 0.6 of the four highest measured constants, those of Nb₂O₅, SrTa₂O₆, LaLuO₃ and a bismuth borate.", "electronic_dielectric_constant": 2.82, "static_dielectric_constant": 7.77, "mean_born_charges_e": {"Al": 2.83, "B": 2.22, "Ge": 3.44, "O": -1.8, "Si": 3.29}}, "run_times": ["r²SCAN+rVV10 relaxation, perturbation theory with a field and Allen–Feldman sums in our DFT code (102 atoms): 383 s on 16 vCPUs (AMD EPYC)."]}